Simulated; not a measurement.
{"formula": "Sr2AmRuO6", "space_group": "P2_1/c", "property": "Mössbauer parameters", "of": {"nucleus": "99Ru"}, "method": {"name": "r²SCAN", "program": "dft", "known_error": "In our tests its isomer shifts missed 11 measured ones by 0.06 mm/s on average, of a range of 1.9."}, "notes": ["The parameters are for atoms at rest. Velocities are for the γ ray of 89.4 keV. The coupling is eQVzz, for the excited level's tabulated quadrupole moment Q of +231 mb (Stone, IAEA, INDC(NDS)-0833, 2021).", "The hyperfine field rests on the calculated magnetic order, leaves out its orbital and dipolar parts, which can be as large, and isn't given as a value. In our tests on two oxides, with parallel spins, it was 0.9 and 2.9 times the measured one.", "The isomer shift is against Ru metal, from the density at the nucleus by a straight line that is fitted to the measured shifts of 11 sites. Four of those are complex ions, which we calculated in salts of our own choice. We haven't compared this nucleus's calculated couplings with measured ones.", "Spin–orbit coupling is left out, which can move the gradients at and beside Am. In our tests it moved some heavy elements' by next to nothing, and Bi's in Bi₂Se₃ by over half.", "The gradients are those of the magnetic state, whose order, uneven filling of the orbitals or slight distortion can give a site a gradient or an asymmetry that the structure's symmetry forbids.", "The gradient at Ru depends on how its open d shell is filled, which spin–orbit coupling, left out here, can change. In our tests on four salts of Fe with nearly degenerate d orbitals, the splittings were mostly 1.6 to 3 times too large.", "The remaining notes are on the crystal's structure and ground state.", "Nearly all the compounds of Am from which the hull is built are copies of like elements' compounds, so a missing competing phase is likelier than usual.", "A partly filled 5f shell has several states in r²SCAN, and a calculation can end in one that is up to 0.1 eV per atom above the lowest, with another gap and another ranking of the magnetic orders. In our tests against measurement, r²SCAN bound trivalent americium too weakly, by about 0.8 eV for each Am atom, and tetravalent by 0.4. So it can make americium divalent where it really isn't.", "The ground state's moments on americium are the spins alone, without the orbital moments that spin–orbit coupling brings. In trivalent americium, the usual kind, the orbital moment cancels the spin, so americium may really have no moment.", "r²SCAN puts the filled 5f levels of americium too high and the empty ones too low, which can close a gap, and then makes its magnetic order unreliable.", "Without a U, r²SCAN can turn an insulating oxide or halide with moments into a metal.", "The magnetic orders were compared without spin–orbit coupling, which is strong on Ru, and can change which is lowest.", "r²SCAN can give a metal moments that are too large, or that the real one lacks, and can choose the wrong order."], "structure": {"cell": {"a": 5.773, "b": 5.877, "c": 9.958, "beta": 124.69}, "sites": [["Sr", "4e", 0.2613, 0.0397, 0.751], ["Am", "2a", 0, 0, 0], ["Ru", "2d", 0.5, 0, 0.5], ["O", "4e", 0.1848, 0.0197, 0.263], ["O", "4e", 0.2742, 0.6964, 0.0428], ["O", "4e", 0.3424, 0.2251, 0.0421]], "relaxed_in": "r²SCAN", "starting_structure": "a guess, made by putting other elements into another crystal's structure, with its cell estimated from like compounds, by learned potentials and a fit to DFT's volumes"}, "values": {"sites": {"Ru": {"isomer_shift_mm_per_s": -0.19, "quadrupole_coupling_mm_per_s": 0.38, "Vzz_1e21_V_per_m2": 4.89, "asymmetry": 0.8, "Vzz_axis": "at 26° to its shortest bond (to O)", "contact_hyperfine_field_T": null}}}, "ground_state": {"method": "r²SCAN", "program": "dft", "energy_above_hull_meV_per_atom": 8, "magnetic_order": "ferrimagnetic"}, "notes_on_the_results": {"notes": ["At Ru the calculation gives a contact hyperfine field of +36.7 T, counted as positive along the crystal's net spin moment.", "By Löwdin's projections, Ru's d orbitals hold 6.14 electrons, and dxy + dx²−y² − (dxz + dyz)/2 − dz² is +0.24, with z along the axis of Vzz. These counts move charge from anions to cations, so they compare only between sites with like neighbours, and to about 0.03 electron. A positive imbalance makes Vzz more positive, but uneven p orbitals, which aren't counted, often outweigh it.", "The remaining notes are on the crystal's structure and ground state.", "Spin–orbit coupling takes the ground state's density of states at the Fermi level from 0.09 to 0.13 per eV per atom."]}, "run_times": {"this_property": ["r²SCAN single point with electric field gradients, 2 runs (20 atoms, spin-polarised): 1.9 min (336 k-points) and 3.0 min (672 k-points) on 16 vCPUs (Intel Xeon).", "r²SCAN single point (20 atoms, 336 k-points, spin-polarised): 93 s on 16 vCPUs (Intel Xeon).", "Together these used 1.7 vCPU-hours."]}}